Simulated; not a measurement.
{"formula": "SrNH", "space_group": "Pnma", "property": "phonon spectrum", "method": {"name": "harmonic phonons by finite displacements in r²SCAN", "program": "The DFT code for the forces and phonopy 4.13 for the interpolation, with our own scripts for the force constants and sums", "known_error": "In our tests of r²SCAN on insulators without moments, the highest optical frequency at Γ, without any longitudinal shift, was typically 1.3% from the measured one (91 crystals) and the entropy at 298 K 1.2% (62), with nine in ten within about 6 and 4%, but one soft polar mode was 30% too low."}, "notes": ["The force constants are from frozen waves at 10 distinct wavevectors, on a superlattice that is at least 13 Å across.", "The LO–TO splitting is from Born charges and ε∞ found by perturbation theory with r²SCAN.", "The sums over the modes are given whether or not the crystal survives to each temperature, and leave out anharmonicity and thermal expansion.", "An instability between the calculated wavevectors could be missed, as could a weak one to a uniform strain.", "The Debye temperature is that of a Debye spectrum with the same mean frequency, and can lie far from the usual one, which rests on the sound waves.", "The dispersion's lines are in the reciprocal axes of the conventional cell, and run from Γ up to the wave that doubles the primitive cell. A point with * is interpolated, which is least sure for the lowest branches, and can make a real mode imaginary. At ζ = 0 the longitudinal modes have their shift for that direction.", "Wavevectors q are in the reciprocal axes of the conventional cell.", "The remaining notes are on the crystal's structure and ground state.", "The gap in r²SCAN is typically 20 to 30% too narrow, by our tests."], "caution": "The crystal's structure or ground state is in some doubt; see the notes after the results.", "values": {"has_imaginary_modes": false, "highest_frequency_cm-1": 3324, "optical_frequencies_at_gamma_cm-1": [85, 87, 104, 105, 116, 123, 127, 141, 151, 166, 173, 188, 200, 205, 219, 249, 260, 272, 308, 365, 375, 427, 432, 616, 634, 704, 725, 736, 789, 3301, 3306, 3319, 3324], "frequencies_at_zone_boundary_cm-1": {"q = (1/2, 0, 0)": [62, 62, 63, 63, 107, 107, 108, 108, 120, 120, 156, 156, 177, 177, 179, 179, 241, 241, 277, 277, 312, 312, 403, 403, 430, 430, 624, 624, 719, 719, 755, 755, 3304, 3304, 3322, 3322], "q = (1/2, 0, 1/2)": [65, 65, 75, 75, 97, 97, 100, 100, 139, 139, 140, 140, 193, 193, 231, 231, 238, 238, 254, 254, 366, 366, 403, 403, 428, 428, 620, 620, 714, 714, 726, 726, 3304, 3304, 3324, 3324], "q = (0, 0, 1/2)": [69, 69, 75, 75, 82, 82, 100, 100, 119, 119, 178, 178, 181, 181, 198, 198, 243, 243, 266, 266, 369, 369, 400, 400, 428, 428, 620, 620, 696, 696, 755, 755, 3303, 3303, 3324, 3324], "q = (0, 1/2, 1/2)": [75, 75, 92, 92, 94, 94, 126, 126, 130, 130, 182, 182, 236, 236, 241, 241, 269, 269, 280, 280, 281, 281, 383, 383, 545, 545, 579, 579, 700, 700, 740, 740, 3311, 3311, 3315, 3315], "q = (1/2, 1/2, 1/2)": [77, 77, 77, 77, 112, 112, 112, 112, 158, 158, 158, 158, 232, 232, 232, 232, 271, 271, 271, 271, 344, 344, 344, 344, 563, 563, 563, 563, 719, 719, 719, 719, 3313, 3313, 3313, 3313], "q = (0, 1/2, 0)": [91, 91, 91, 91, 105, 105, 115, 115, 137, 137, 154, 154, 203, 203, 222, 222, 247, 247, 256, 256, 308, 308, 370, 370, 553, 553, 564, 564, 732, 732, 752, 752, 3310, 3310, 3313, 3313], "q = (1/2, 1/2, 0)": [91, 91, 91, 91, 114, 114, 114, 114, 142, 142, 142, 142, 212, 212, 212, 212, 262, 262, 262, 262, 333, 333, 333, 333, 560, 560, 560, 560, 739, 739, 739, 739, 3311, 3311, 3311, 3311]}, "dispersion_cm-1": {"(ζ, 0, 0)": {"ζ = 0": [0, 0, 0, 85, 87, 104, 105, 119, 123, 127, 141, 151, 166, 173, 200, 205, 219, 233, 260, 272, 308, 365, 375, 412, 427, 432, 616, 634, 704, 725, 736, 792, 3304, 3306, 3319, 3324], "ζ = 1/4*": [33, 36, 59, 80, 84, 105, 106, 110, 126, 138, 141, 156, 160, 171, 198, 200, 225, 239, 254, 286, 301, 343, 390, 410, 428, 431, 618, 631, 708, 731, 733, 781, 3304, 3305, 3320, 3323], "ζ = 1/2": [62, 62, 63, 63, 107, 107, 108, 108, 120, 120, 156, 156, 177, 177, 179, 179, 241, 241, 277, 277, 312, 312, 403, 403, 430, 430, 624, 624, 719, 719, 755, 755, 3304, 3304, 3322, 3322]}, "(0, ζ, 0)": {"ζ = 0": [0, 0, 0, 85, 87, 104, 105, 116, 123, 127, 141, 166, 173, 188, 200, 205, 219, 249, 260, 272, 308, 365, 375, 400, 427, 467, 616, 634, 704, 725, 736, 789, 3301, 3306, 3319, 3324], "ζ = 1/4*": [55, 63, 83, 94, 99, 103, 111, 124, 133, 135, 144, 153, 185, 204, 206, 230, 244, 260, 263, 280, 303, 333, 333, 399, 490, 495, 599, 614, 713, 733, 739, 774, 3303, 3307, 3316, 3320], "ζ = 1/2": [91, 91, 91, 91, 105, 105, 115, 115, 137, 137, 154, 154, 203, 203, 222, 222, 247, 247, 256, 256, 308, 308, 370, 370, 553, 553, 564, 564, 732, 732, 752, 752, 3310, 3310, 3313, 3313]}, "(0, 0, ζ)": {"ζ = 0": [0, 0, 0, 85, 87, 104, 105, 116, 127, 141, 151, 165, 166, 188, 200, 205, 219, 249, 260, 272, 308, 365, 375, 411, 427, 432, 616, 634, 704, 727, 736, 789, 3301, 3307, 3319, 3324], "ζ = 1/4*": [33, 45, 52, 92, 93, 93, 102, 105, 118, 131, 161, 172, 177, 192, 193, 197, 229, 255, 265, 265, 329, 378, 383, 406, 427, 430, 617, 628, 697, 716, 739, 779, 3301, 3306, 3321, 3324], "ζ = 1/2": [69, 69, 75, 75, 82, 82, 100, 100, 119, 119, 178, 178, 181, 181, 198, 198, 243, 243, 266, 266, 369, 369, 400, 400, 428, 428, 620, 620, 696, 696, 755, 755, 3303, 3303, 3324, 3324]}}, "density_of_states": {"bin_width_cm-1": 200, "percent_of_modes": [36, 30, 8, 14, 0, 0, 0, 0, 0, 0, 0, 0, 0, 0, 0, 0, 11]}, "mean_frequency_cm-1": 638, "mean_frequency_by_element_cm-1": {"Sr": 124, "N": 336, "H": 1454}, "debye_temperature_of_the_mean_frequency_K": 1223, "widest_gap_cm-1": 2509, "branch_groups": [{"branches": 24, "range_cm-1": [0, 412], "kinetic_energy_percent": {"Sr": 50, "N": 48}}, {"branches": 4, "range_cm-1": [427, 634], "kinetic_energy_percent": {"H": 93}}, {"branches": 4, "range_cm-1": [694, 792], "kinetic_energy_percent": {"H": 98}}, {"branches": 4, "range_cm-1": [3301, 3324], "kinetic_energy_percent": {"H": 93}}], "zero_point_energy_meV_per_atom": 118.6, "vibrational_free_energy_meV_per_atom": {"50 K": 118, "100 K": 116, "200 K": 104, "298 K": 85, "600 K": -8, "1000 K": -181}, "vibrational_entropy_J_per_K_mol_atoms": {"50 K": 2.1, "100 K": 6.9, "200 K": 15.5, "298 K": 22.1, "600 K": 35.9, "1000 K": 46.9}, "isochoric_heat_capacity_J_per_K_mol_atoms": {"50 K": 4.4, "100 K": 9.6, "200 K": 15.2, "298 K": 18.0, "600 K": 20.9, "1000 K": 22.2}, "isochoric_specific_heat_at_298_K_J_per_g_K": 0.525, "mean_on_site_force_constant_N_per_m": {"Sr": 104, "N": 264, "H": 219}, "rms_displacement_along_one_axis_at_298_K_Å": {"Sr": 0.097, "N": 0.113, "H": 0.183}, "rms_displacement_along_one_axis_at_0_K_Å": {"Sr": 0.043, "N": 0.071, "H": 0.151}, "rms_displacement_by_axis_at_298_K_Å": {"Sr": {"a": 0.088, "b": 0.096, "c": 0.107}, "N": {"a": 0.103, "b": 0.106, "c": 0.127}, "H": {"a": 0.168, "b": 0.224, "c": 0.147}}}, "structure": {"cell": {"a": 7.535, "b": 3.945, "c": 5.6}, "sites": [["Sr", "4c", 0.1472, 0.25, 0.1918], ["N", "4c", 0.1156, 0.25, 0.7371], ["H", "4c", 0.018, 0.25, 0.6084]], "relaxed_in": "r²SCAN", "starting_structure": "a calculated one from the Materials Project"}, "ground_state": {"method": "r²SCAN", "program": "dft", "energy_above_hull_meV_per_atom": 0, "magnetic_order": "none"}, "notes_on_the_results": {"notes": ["The optical frequencies at Γ are without the shift of the longitudinal modes, which takes none above the highest.", "The zone's boundary is listed only where a wave doubles the cell. The softest mode there has 94% of its kinetic energy on Sr, and moves the atoms mostly along b.", "The remaining notes are on the crystal's structure and ground state.", "Learned potentials relaxed some other structures of this formula and put them higher, and DFT didn't calculate them, so one may still be lower."]}, "run_times": {"this_property": ["r²SCAN single point, 13 runs (12 atoms, 128 k-points): 19 to 29 s each on 4 vCPUs (AMD EPYC), summing to 6.0 min.", "r²SCAN single point, 56 runs: from 7 s (24 atoms, 64 k-points) to 25 s (48 atoms, 32 k-points) on 16 vCPUs (AMD EPYC), summing to 14 min.", "r²SCAN DFPT permittivity and Born charges with their ground state (12 atoms, 96 k-points, further k-points of its own for the field's response): 41 s on 4 vCPUs (AMD EPYC).", "phonopy, phonon spectrum and thermal properties from given force constants (12 atoms): 2 s on 4 vCPUs (AMD EPYC).", "phonopy, phonon density of states from given force constants (12 atoms): 2 s on 4 vCPUs (AMD EPYC).", "phonopy, phonon dispersion from given force constants (12 atoms): 2 s on 4 vCPUs (AMD EPYC).", "Together these used 4.1 vCPU-hours."]}}